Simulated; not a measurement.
{"formula": "LiCo2P3O10", "space_group": "P2_1/m", "property": "band gap and magnetic moments under pressure", "method": {"name": "r²SCAN+U (U = 2.3 eV on Co), from cells of slightly less and more volume with the shape and atoms relaxed, at 0 K", "program": "dft", "known_error": "In our tests of r²SCAN on nine mostly stiff crystals without moments, the gap's dE/d ln V was on average 1.0 eV from the measured one and its dE/dP 7 meV per GPa, though a soft crystal's error per GPa can be many times that, and those tests say nothing of a magnet's slopes."}, "notes": ["The remaining notes are on the crystal's structure and ground state.", "In our tests on oxides, the gap in r²SCAN with a U missed measured ones by 0.5 eV on average, and was about as often too wide as too narrow.", "r²SCAN+U can choose the wrong magnetic order, or give one to a crystal that really has none."], "caution": "Some of these results are doubtful; see the notes after them.", "values": {"gap_slope_with_pressure_meV_per_GPa": null, "gap_slope_with_log_volume_eV": null, "least_direct_gap_slope_with_log_volume_eV": null, "log_moment_slope_with_log_volume": 0.0, "hydrostatic_bulk_modulus_GPa": 112}, "structure": {"cell": {"a": 4.595, "b": 8.486, "c": 9.008, "beta": 97.86}, "sites": [["Li", "2a", 0, 0, 0], ["Co", "4f", 0.0368, 0.0692, 0.3356], ["P", "2e", 0.3302, 0.25, 0.8226], ["P", "2e", 0.4593, 0.25, 0.1428], ["P", "2e", 0.6041, 0.25, 0.5376], ["O", "2e", 0.2997, 0.25, 0.447], ["O", "2e", 0.5534, 0.25, 0.975], ["O", "2e", 0.5645, 0.25, 0.7112], ["O", "2e", 0.7589, 0.25, 0.239], ["O", "4f", 0.158, 0.0997, 0.8142], ["O", "4f", 0.2252, 0.5995, 0.4834], ["O", "4f", 0.2838, 0.1005, 0.1562]], "relaxed_in": "r²SCAN+U (U = 2.3 eV on Co)", "starting_structure": "a measured one from the Crystallography Open Database"}, "ground_state": {"method": "r²SCAN+U", "program": "dft", "energy_above_hull_meV_per_atom": 0, "band_gap_eV": 3.56, "magnetic_order": "antiferromagnetic"}, "notes_on_the_results": {"notes": ["With 2% less and more volume (steps of 0.02 in ln V), and the shape and atoms relaxed, in the same magnetic order, the pressure changes by +2.32 and −2.14 GPa, which is a bulk modulus of 112 GPa. Each 1% of volume changes a by 0.38%, b by 0.43% and c by 0.21%, and the angles too.", "The r²SCAN+U gap changes by −14 meV when squeezed and by +4 meV when stretched. Those make no single slope. The squeezed side alone gives a dE/d ln V of 0.68 eV and the stretched side 0.22, and neither counts as a result.", "The least direct gap changes by −12 meV when squeezed and by +4 meV when stretched. Those make no single slope. The squeezed side alone gives a dE/d ln V of 0.62 eV and the stretched side 0.22, and neither counts as a result.", "The integral of the spin density's size, which is 0.38 μB per atom, changes by 0.00% when squeezed and by 0.00% when stretched, so d ln m/d ln V is 0.00."]}, "run_times": {"this_property": ["r²SCAN+U relaxation in a fixed cell, 7 runs (64 atoms, 60 k-points, spin-polarised): from 99 s (2 steps) to 5.0 min (6 steps) on 16 vCPUs (AMD EPYC), summing to 24 min.", "r²SCAN+U single point with band energies, 3 runs (64 atoms, 60 k-points, bands at 45 k-points, spin-polarised): 74 to 90 s each on 16 vCPUs (AMD EPYC), summing to 4.2 min.", "Together these used 7.4 vCPU-hours."]}}